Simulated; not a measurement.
{"formula": "Ti4Co2Ga5", "space_group": "P2/m", "property": "magnetic moments under pressure", "method": {"name": "r²SCAN, from cells of slightly less and more volume with the shape and atoms relaxed, at 0 K", "program": "dft", "known_error": "In our tests of r²SCAN on three strongly magnetic metals, the net moment's fall with pressure was within 12% of the measured one in two of them, but three times too small in YFe₂, and in 29 crystals whose d ln m/d ln V was 1 or more, another meta-GGA found no magnetic order in half, and typically differed by a factor of two in the rest."}, "notes": ["The remaining notes are on the crystal's structure and ground state.", "r²SCAN puts the magnetic metals Cr, Fe and Co too low in energy beside many of their compounds, so one that has been made can seem unstable, most of all where that element is among its competing phases.", "r²SCAN can give a metal moments that are too large, or that the real one lacks, and can choose the wrong order."], "values": {"log_moment_slope_with_log_volume": 3.11, "hydrostatic_bulk_modulus_GPa": 128}, "structure": {"cell": {"a": 6.665, "b": 2.948, "c": 8.34, "beta": 94.5}, "sites": [["Ti", "2m", 0.2758, 0, 0.5597], ["Ti", "2m", 0.3219, 0, 0.1372], ["Co", "2n", 0.4246, 0.5, 0.3597], ["Ga", "1b", 0, 0.5, 0], ["Ga", "2n", 0.046, 0.5, 0.3217], ["Ga", "2n", 0.3309, 0.5, 0.8515]], "relaxed_in": "r²SCAN", "starting_structure": "a calculated one from the Open Quantum Materials Database"}, "ground_state": {"method": "r²SCAN", "program": "dft", "energy_above_hull_meV_per_atom": 63, "magnetic_order": "antiferromagnetic"}, "notes_on_the_results": {"notes": ["With 2% less and more volume (steps of 0.02 in ln V), and the shape and atoms relaxed, in the same magnetic order, the pressure changes by +2.67 and −2.43 GPa, which is a bulk modulus of 128 GPa. Each 1% of volume changes a by 0.34%, b by 0.39% and c by 0.27%, and the angles too.", "The integral of the spin density's size, which is 0.20 μB per atom, changes by −6.28% when squeezed and by +6.18% when stretched, so d ln m/d ln V is 3.11."]}, "run_times": {"this_property": ["r²SCAN relaxation in a fixed cell, 7 runs (22 atoms, 270 k-points, spin-polarised): from 62 s (2 steps) to 2.6 min (4 steps) on 16 vCPUs, summing to 12 min."]}}